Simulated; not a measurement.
{"formula": "SrRu4P3", "space_group": "P4/mmm", "property": "Mössbauer parameters", "of": {"nucleus": "99Ru"}, "method": {"name": "r²SCAN", "program": "dft", "known_error": "In our tests its isomer shifts missed 11 measured ones by 0.06 mm/s on average, of a range of 1.9."}, "notes": ["The parameters are for atoms at rest. Velocities are for the γ ray of 89.4 keV. The coupling is eQVzz, for the excited level's tabulated quadrupole moment Q of +231 mb (Stone, IAEA, INDC(NDS)-0833, 2021).", "The isomer shift is against Ru metal, from the density at the nucleus by a straight line that is fitted to the measured shifts of 11 sites. Four of those are complex ions, which we calculated in salts of our own choice. We haven't compared this nucleus's calculated couplings with measured ones."], "values": {"sites": {"Ru": {"isomer_shift_mm_per_s": -0.47, "quadrupole_coupling_mm_per_s": 0.31, "Vzz_1e21_V_per_m2": 4.04, "asymmetry": 0.17, "Vzz_axis": "along c"}}}, "structure": {"cell": {"a": 3.991, "c": 8.352}, "sites": [["Sr", "1a", 0, 0, 0], ["Ru", "4i", 0, 0.5, 0.3352], ["P", "1b", 0, 0, 0.5], ["P", "2h", 0.5, 0.5, 0.2035]], "relaxed_in": "r²SCAN", "starting_structure": "a calculated one from the Alexandria database"}, "ground_state": {"method": "r²SCAN", "program": "dft", "energy_above_hull_meV_per_atom": 69, "magnetic_order": "none"}, "notes_on_the_results": {"notes": ["By Löwdin's projections, Ru's d orbitals hold 7.50 electrons, and dxy + dx²−y² − (dxz + dyz)/2 − dz² is −0.13, with z along the axis of Vzz. These counts move charge from anions to cations, so they compare only between sites with like neighbours, and to about 0.03 electron. A positive imbalance makes Vzz more positive, but uneven p orbitals, which aren't counted, often outweigh it."]}, "run_times": {"this_property": ["r²SCAN single point with electric field gradients (8 atoms, 3,072 k-points): 11 s on 16 vCPUs (AMD EPYC).", "r²SCAN single point with electric field gradients (8 atoms, 1,440 k-points): 18 s on 4 vCPUs (AMD EPYC).", "r²SCAN single point (8 atoms, 648 k-points): 14 s on 4 vCPUs (AMD EPYC).", "Together these used 5.1 vCPU-minutes."]}}